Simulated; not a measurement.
{"formula": "Pt2AgSn", "space_group": "Fm-3m", "property": "relaxed structure and formation energy", "method": {"name": "r²SCAN", "program": "our DFT code", "known_error": "On alloys and other crystals with few anions or none in our tests, it missed measured formation enthalpies by 0.05 eV per atom and volumes by 1.5% on average. Its competing phases and elements may have used any of our builds. Put on one zero, their energies agreed within 0.13 meV per atom in nine of ten, but about one magnetic run in fifty ended in another state."}, "notes": ["A learned potential took the relaxation's first steps, and DFT finished it. No distortion of lower symmetry was looked for, except any that an order of spins or orbitals brings, so the crystal may be unstable against one.", "The values with spin–orbit coupling rest on a further run, with no atom moved. All the others leave it out. In our tests on six compounds, our DFT code and VASP differed by 0.01 eV per atom on average in the coupling's effect on the formation energy.", "The hull is built from a list of measured and predicted phases of these elements, in the same method. Most of those were relaxed by a learned potential and then loosely by DFT, which in a few left the potential's cell as it was.", "In our tests the cohesive energies of 22 transition metals missed by 0.4 eV per atom on average, and a compound carries its elements' errors in proportion.", "The states at the Fermi level are averaged over about 0.1 eV.", "The formation energy is relative to fcc Pt, fcc Ag and grey Sn.", "Our list of phases has no other structure of this formula, so none was compared.", "r²SCAN puts grey tin, the reference for Sn, about 0.1 eV per atom too far below white tin, the metal (against the real difference in Mehl et al., arXiv:2010.07168). So a metal's formation energy can be about 0.1 eV too high for each Sn atom, as our fit to measured intermetallics also finds, with a wide scatter. That changes its energy above the hull only where elemental Sn is a competing phase."], "structure": {"cell": {"a": 6.47}, "sites": [["Pt", "8c", 0.25, 0.25, 0.25], ["Ag", "4a", 0, 0, 0], ["Sn", "4b", 0.5, 0.5, 0.5]], "relaxed_in": "r²SCAN", "before_relaxation": {"source": "a calculated one from the Alexandria database", "space_group": "Fm-3m", "cell": {"a": 6.525}, "sites": [["Pt", "8c", 0.25, 0.25, 0.25], ["Ag", "4a", 0, 0, 0], ["Sn", "4b", 0.5, 0.5, 0.5]]}}, "values": {"formation_energy_eV_per_atom": -0.234, "energy_above_hull_meV_per_atom": 116, "cohesive_energy_eV_per_atom": 4.61, "band_gap_eV": 0.0, "states_at_fermi_level_per_eV_per_atom": 0.37, "unenhanced_sommerfeld_coefficient_mJ_per_K2_per_mol_of_atoms": 0.88, "density_g_per_cm3": 15.12, "volume_Å3_per_atom": 16.93, "magnetic_order": "none", "formation_energy_with_spin_orbit_eV_per_atom": -0.188, "band_gap_with_spin_orbit_eV": 0.0, "states_at_fermi_level_with_spin_orbit_per_eV_per_atom": 0.39, "dimensions_of_bonding": 3, "is_polar": false, "nearest_neighbours_Å": {"Pt–Ag": 2.8, "Pt–Sn": 2.8}, "neighbours": {"Pt": "4 Ag at 2.80 Å, 4 Sn at 2.80 Å and 6 Pt at 3.24 Å", "Ag": "8 Pt at 2.80 Å and 6 Sn at 3.24 Å", "Sn": "8 Pt at 2.80 Å and 6 Ag at 3.24 Å"}, "lowest_mixture_of_other_formulas": [{"formula": "Pt3Sn", "space_group": "Pm-3m", "share_of_atoms": 0.429, "formation_energy_eV_per_atom": -0.393, "structure_is_from": "the Materials Project"}, {"formula": "PtAg7", "space_group": "Fm-3m", "share_of_atoms": 0.286, "formation_energy_eV_per_atom": -0.026, "structure_is_from": "Alexandria"}, {"formula": "PtSn", "space_group": "P6_3/mmc", "share_of_atoms": 0.286, "formation_energy_eV_per_atom": -0.607, "structure_is_from": "the Materials Project"}], "energy_above_that_mixture_meV_per_atom": 116}, "notes_on_the_results": {"notes": ["No lower state came from starting with parallel spins."]}, "run_times": {"relaxation_and_ground_state": ["The learned potential PET-MAD, first guess at the structure, which DFT may not use (4 atoms): 11 s on 4 vCPUs (AMD EPYC).", "Our DFT code, r²SCAN single point, 4 runs (4 atoms): from 6 s (5×5×5 k-mesh, spin-polarised) to 7 s (8×8×8 k-mesh, light settings) on 4 vCPUs (Intel Xeon), summing to 26 s.", "Our DFT code, r²SCAN relaxation, 2 runs (4 atoms): 8 s (8×8×8 k-mesh, 5 steps) and 25 s (15×15×15 k-mesh, 4 steps) on 4 vCPUs (Intel Xeon).", "Our DFT code, r²SCAN single point with band energies (4 atoms, 9×9×9 k-mesh, bands at 108 k-points): 15 s on 4 vCPUs (Intel Xeon).", "Our DFT code, r²SCAN single point with density of states (4 atoms, 2,000 k-points): 17 s on 4 vCPUs (Intel Xeon).", "Our DFT code, r²SCAN+SOC single point with density of states (4 atoms, 2,000 k-points): 5 s on 16 vCPUs (AMD EPYC).", "Together these used 8.1 vCPU-minutes."]}}